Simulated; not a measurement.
{"formula": "BaSr2Al5", "space_group": "P6_3/mmc", "property": "optical response and colour of a metal", "method": {"name": "r²SCAN", "program": "dft", "known_error": "In our tests on 21 metals, its reflectance near 633 nm missed the measured one by 4 percentage points in the median, but by 19 to 28 in copper, TiN and AuAl₂, and in an earlier test by 38 in VN."}, "notes": ["The spectrum is that of independent particles, without local fields or spin–orbit coupling. The free electrons' damping isn't calculated, but taken as 0.1 eV. The transitions between bands are smeared by 0.1 eV, and their lifetimes, which would smooth peaks and dips, are left out.", "A reflectance is a flat surface's at normal incidence, and the colour is that of its mirror reflection in daylight. They and ε are means over polarisations. The film is free-standing and has that mean ε, and the sunlight is AM1.5G. The sphere is far smaller than the wavelength, and a value for a range is a mean over photon energy. The dip is the lowest clear local minimum from 390 to 750 nm, and its place is only rough.", "The lowest plasmon is taken as the first energy at which ε₁ rises through zero with an ε₂ under 2, or under 5 if that zero is sharp. The strongest peak of energy loss can lie far higher. Over 8 eV ε₁ often grazes zero, so the plasmon can be many eV wide, and another zero could have counted. Its energy hasn't been tested against measurement."], "values": {"unscreened_plasma_energy_of_free_electrons_eV": 2.92, "least_unscreened_plasma_energy_over_polarisations_eV": 2.53, "polarisation_of_plasmon_and_onset": "across c", "lowest_plasmon_eV": 11.13, "interband_onset_eV": null, "reflectance_percent": {"450 nm": 50, "550 nm": 54, "633 nm": 56, "650 nm": 56}, "permittivity_at_633_nm": {"ε1": -2.2, "ε2": 21}, "dip_in_reflectance": {"wavelength_nm": 390, "reflectance_percent": 49}, "interband_ε2": {"0.5 eV": 38, "0.75 eV": 45, "1 eV": 41, "1.25 eV": 22, "1.5 eV": 17, "2 eV": 20, "3 eV": 12, "5 eV": 4.2}, "plasmonic_quality_−ε1/ε2_at_633_nm": 0.1, "colour_CIELAB": {"L*": 78, "a*": 0, "b*": 3, "C*": 3}, "sunlight_absorbed_by_an_opaque_piece_percent": 44, "daylight_through_a_10_nm_film_percent": 25, "width_of_hyperbolic_range_eV": 0.0, "absorption_of_a_small_sphere_in_water_um2_per_um3": {"400 to 700 nm": 17, "700 to 1350 nm": 5.9}, "mean_interband_ε2_from_800_to_2500_nm": 34}, "structure": {"cell": {"a": 5.884, "c": 14.542}, "sites": [["Ba", "2a", 0, 0, 0], ["Sr", "4f", "1/3", "2/3", 0.1267], ["Al", "4f", "1/3", "2/3", 0.6081], ["Al", "6h", 0.8398, 0.6796, 0.25]], "relaxed_in": "r²SCAN", "starting_structure": "a calculated one, made by putting other elements into a structure from the Materials Project or the Crystallography Open Database and relaxing it with the learned potential PET-OMat"}, "ground_state": {"method": "r²SCAN", "program": "dft", "energy_above_hull_meV_per_atom": 0, "magnetic_order": "none"}, "notes_on_the_results": {"notes": ["The free electrons' plasma energy is 2.92 eV (3.1 across c and 2.5 along c). The plasmon is given for light polarised across c, where the crystal conducts best. That polarisation's ε₁ first rises through zero at 0.40 eV, but with an ε₂ of 48 that is too damped to count as a plasmon. The lowest zero that is sharp, or has little loss, is the plasmon at 11.13 eV.", "Up to 8 eV, the mean ε₂ of the transitions between bands has local peaks of 46 at 0.7 eV and 24 at 1.8 eV. For light polarised across c, the ε₂ of the transitions between bands is already over 1 at 0.3 eV, the lowest energy that is looked at, so no onset is given. A clear window, in which it stays under 1 just above the plasmon, is looked for only where the plasmon lies under 5 eV.", "At 633 nm, depending on the polarisation, it reflects 54% across c and 60% along c, a contrast of 6 points.", "Between 0.5 and 5 eV, a small sphere of it in water absorbs with its most prominent peak at 1.43 eV, where its cross-section for each volume is 8.7 μm² per μm³ and ε is −2.7 + 16i for the polarisation that absorbs most. By 5 eV that cross-section has risen further, to 111. The sphere's plasmon needs ε₁ near −3.5 and a small ε₂.", "From 0.83 eV to 1.50 eV, ε₁ is negative for one polarisation and positive for another. But to count as hyperbolic it has to be larger in size than ε₂ in both, and no such range is 0.05 eV wide. Within that stretch it comes nearest at 1.01 eV, where ε is −13 + 44i across c and 11 + 37i along c."]}, "run_times": {"this_property": ["r²SCAN single point with independent-particle optics (16 atoms, 192 k-points, 196 bands, k·p interpolation between the k-points): 1.8 min on 4 vCPUs (AMD EPYC)."]}}